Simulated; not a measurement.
{"formula": "Al2S3", "space_group": "Cc", "property": "spin–orbit splittings at the band edges", "method": {"name": "r²SCAN with spin–orbit coupling", "program": "dft", "known_error": "In our tests on 11 semiconductors with no atom heavier than tellurium, r²SCAN's split-off energies were typically 5% under the measured ones (in Carrier and Wei, arXiv:cond-mat/0403409), while its gaps are usually too narrow, and its spin splittings have had only one test against measurement (Sakano et al., arXiv:1205.3005)."}, "notes": ["The bands, and so the gap, were made self-consistent with spin–orbit coupling, with no atom moved.", "Coordinates of k are in the reciprocal axes of the conventional cell.", "The remaining notes are on the crystal's structure and ground state.", "The gap in r²SCAN is typically 20 to 30% too narrow, by our tests."], "caution": "The crystal's structure or ground state is in some doubt; see the notes after the results.", "structure": {"cell": {"a": 6.414, "b": 11.27, "c": 6.36, "beta": 108.66}, "sites": [["Al", "4a", 0, 0.0843, 0], ["Al", "4a", 0.0318, 0.2529, 0.5029], ["S", "4a", 0.1423, 0.4095, 0.3679], ["S", "4a", 0.1431, 0.0799, 0.3798], ["S", "4a", 0.1518, 0.2458, 0.8834]], "relaxed_in": "r²SCAN", "starting_structure": "a calculated one from the Alexandria database"}, "values": {"r²SCAN_gap_without_the_coupling_eV": 3.05, "r²SCAN_gap_with_the_coupling_eV": 3.05, "valence_top_at": "zone-boundary point k = (0, 1, 0)", "conduction_bottom_at": "zone-boundary point k = (0, 1, 0)", "valence_spin_splitting_meV": 0, "valence_spin_splitting_coefficient_α_eV_Å": "under 0.05", "conduction_spin_splitting_meV": 0, "conduction_spin_splitting_coefficient_α_eV_Å": "under 0.05"}, "measured": ["Measured on Al2S3 (α, P61): band gap 4.1 eV (300 K).", "Measured on Al2S3 (P61): band gap 4.1 eV.", "Measured on Al2S3 (wurtzite): band gap 4.1 eV (298 K)."], "ground_state": {"method": "r²SCAN", "program": "dft", "energy_above_hull_meV_per_atom": 7, "magnetic_order": "none"}, "notes_on_the_results": {"notes": ["Without the coupling, neither edge is a threefold level that lies clear of the other bands, so no split-off energy is given.", "Spins at the valence edge: the band's two branches lie within 1 meV of each other. Near the zone-boundary point k = (0, 1, 0) they have no splitting that is linear in k, or one with a coefficient under 0.05 eV Å. The fit gives about 0.013, which is too small to be resolved here.", "Spins at the conduction edge: the band's two branches lie within 1 meV of each other. Near the zone-boundary point k = (0, 1, 0) they have no splitting that is linear in k, or one with a coefficient under 0.05 eV Å.", "The remaining notes are on the crystal's structure and ground state.", "The crystal lies 7 meV per atom above another structure of this formula, one from the Materials Project in space group I4_1/amd."]}, "run_times": {"this_property": ["r²SCAN+SOC single point with band energies (10 atoms, 36 k-points, with a search for the band edges over many further k-points): 23 s on 16 vCPUs (AMD EPYC)."]}}